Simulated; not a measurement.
{"material": "amorphous Si₂₉B₂₇Al₂₅Ge₁₉ oxide", "family": "silicate glasses and oxynitrides", "design": {"base": "B", "second": "Al", "second_percent": 25, "third": "Ge", "third_percent": 19, "fourth": "Si", "fourth_percent": 29, "nitrogen": 0}, "nominal_atomic_percent": {"Al": 9.12, "B": 9.85, "Ge": 6.93, "O": 63.5, "Si": 10.58}, "method": "One cell of this glass, which learned potentials quenched from the melt and DFT then relaxed. One cell's values scatter about the glass's. Springs kept the hot anions from pairing. So fast a quench leaves more disorder than a real glass has, and the composition may really crystallise or unmix. VASP then calculated the cells in r²SCAN+rVV10 at one k-point, without spin. A cell counts as relaxed if no force is over 0.15 eV/Å. A learned potential proposes how the ions follow a strain or a field, and directions in which it slides are pinned. That can leave one cell's modulus a fifth too high. The moduli are Voigt's averages, an upper bound. Neighbours are counted within 1.32 times the cation's usual distance to its three nearest anions, and their means are over the cations. The mean bond length averages each kind of bond's median. The formation energy is from the elements' crystals and molecules, whose runs had their own cutoff and k-meshes, with no correction. The electrons' responses are plain r²SCAN's. The spectrum is of independent electrons on a finer mesh, with the empty bands raised by HSE06's shift. Tauc's line is fitted where α is 30,000 to 200,000 per cm, and no gap is given where it ends well below the cells' lowest transitions. The index is at 633 nm, from ε∞ in a finite field, with that spectrum's dispersion.", "check_against_measurements": {"summary": "Against measurements on dense films and bulk glasses of oxides and oxynitrides, this method's mean error, and its root-mean-square error in a change, were: density 1% low and 5% (45 cases); Young's modulus 18% low and 21% (29 cases); index 1% high and 3% (34 cases); dielectric constant κ 3% low and 37% (76 cases); Tauc gap 13% low and 23% (31 cases, and 1 with no value). Over amorphous materials of all sorts, they were 1% high and 2% for 50 bond lengths, and 1% high and 13% for 53 coordination numbers. No formation energy or thermal conductivity was compared.", "properties": {"density": {"bar": "met", "least_change_taken_as_resolved": "12%"}, "Young's modulus": {"bar": "missed, with an error in a change of 21% (23% among films), against a bar of 11% and 64% for predicting no change", "least_change_taken_as_resolved": "26%"}, "refractive index": {"bar": "missed, with an error in a change of 4.1% among films, against a bar of 3.5% and 19% for predicting no change", "least_change_taken_as_resolved": "7%"}, "dielectric constant κ": {"bar": "missed, with an error in a change of 37% (45% among films), against a bar of 15% and 90% for predicting no change", "least_change_taken_as_resolved": "57%"}, "Tauc gap": {"bar": "missed, with an error in a change of 23%, against a bar of 9% and 39% for predicting no change", "least_change_taken_as_resolved": "26%"}, "mean bond length": {"bar": "missed, with an error in a change of 2.7% among films, against a bar of 2% and 22% for predicting no change", "least_change_taken_as_resolved": "4%"}, "mean coordination number": {"bar": "missed, with an error in a change of 13% (15% among films), against a bar of 10% and 69% for predicting no change", "least_change_taken_as_resolved": "17%"}}}, "atoms_in_the_cell": {"Al": 8, "B": 10, "Ge": 7, "O": 63, "Si": 11}, "density_g_per_cm3": 2.78, "youngs_modulus_gpa": 68.013, "mean_coordination": 3.917, "mean_bond_length_angstrom": 1.645, "formation_energy_ev_per_atom": -2.599, "static_dielectric_constant": 5.353, "refractive_index": 1.569, "tauc_gap_ev": 4.714, "bulk_modulus_gpa": 36.02, "shear_modulus_gpa": 28.691, "electronic_dielectric_constant": 2.427, "hse06_gap_between_levels_at_gamma_ev": 4.885, "failures": [], "structure_from_the_learned_potential": {"cubic_cell_side_angstrom": 11.047, "positions_angstrom": {"Al": [[0.195, 7.51, 4.123], [7.757, 3.354, 7.432], [5.604, 10.396, 4.958], [10.878, 3.16, 2.973], [7.979, 4.166, 4.76], [5.051, 9.212, 2.64], [4.763, 0.073, 10.981], [8.986, 6.875, 2.143]], "B": [[8.548, 7.251, 10.66], [3.758, 6.533, 8.173], [6.906, 1.013, 9.519], [10.126, 11.044, 3.378], [9.214, 2.903, 0.747], [7.003, 1.617, 5.132], [1.68, 5.449, 2.825], [10.972, 10.047, 5.413], [10.56, 6.023, 0.327], [1.743, 1.345, 3.979]], "Ge": [[3.196, 8.801, 0.61], [5.636, 8.177, 6.919], [2.467, 5.906, 10.584], [4.836, 4.109, 4.382], [3.598, 6.713, 2.988], [6.557, 7.247, 4.085], [11.009, 9.332, 1.451]], "O": [[7.85, 7.585, 9.54], [4.518, 2.758, 3.326], [7.221, 8.791, 7.387], [3.679, 3.123, 8.363], [0.324, 10.76, 6.51], [4.584, 1.209, 1.196], [6.384, 9.102, 3.872], [6.24, 4.064, 7.891], [9.136, 3.119, 10.452], [2.809, 5.461, 1.984], [10.001, 9.775, 0.1], [4.771, 9.409, 6.083], [10.351, 8.039, 2.55], [9.955, 10.629, 4.654], [0.498, 1.861, 3.911], [3.578, 7.164, 0.162], [1.025, 3.546, 9.054], [0.903, 4.456, 3.116], [8.002, 2.717, 1.427], [7.575, 2.686, 5.781], [8.032, 7.465, 0.838], [0.142, 10.594, 2.605], [4.558, 7.659, 8.2], [3.889, 5.595, 4.353], [7.938, 0.792, 10.371], [6.111, 6.927, 5.728], [1.464, 8.847, 0.747], [9.959, 5.596, 1.475], [6.467, 4.679, 4.09], [4.591, 3.377, 5.939], [5.369, 7.181, 2.739], [1.641, 6.698, 3.493], [4.875, 9.563, 0.903], [0.853, 5.88, 0.143], [3.366, 8.5, 2.582], [10.362, 6.323, 5.014], [8.104, 6.673, 3.624], [4.756, 10.933, 3.446], [7.501, 1.834, 8.486], [9.146, 0.716, 2.762], [9.355, 7.123, 7.345], [9.144, 3.293, 3.694], [2.996, 4.231, 10.613], [9.832, 6.739, 10.444], [8.533, 4.855, 6.285], [0.492, 8.886, 5.086], [9.523, 9.416, 8.583], [2.393, 1.582, 10.086], [3.316, 10.262, 10.268], [5.653, 0.59, 9.608], [10.191, 0.832, 9.288], [2.46, 0.439, 7.797], [2.27, 0.936, 5.194], [6.482, 0.579, 5.749], [10.964, 4.925, 7.15], [6.999, 1.738, 3.747], [2.52, 1.199, 2.86], [4.117, 5.511, 7.362], [9.502, 2.986, 8.065], [0.934, 10.213, 9.487], [2.603, 6.447, 8.909], [10.397, 2.778, 1.363], [0.723, 2.314, 6.84]], "Si": [[8.506, 8.207, 8.2], [2.535, 3.12, 9.516], [4.702, 4.005, 7.442], [10.373, 10.3, 9.628], [2.226, 0.117, 9.367], [0.043, 3.442, 7.776], [8.299, 2.069, 2.859], [9.84, 5.871, 6.452], [8.954, 1.863, 9.442], [1.441, 0.874, 6.594], [4.13, 1.313, 2.718]]}}, "structure_relaxed_by_dft": {"cubic_cell_side_angstrom": 10.868, "positions_angstrom": {"Al": [[0.164, 7.681, 4.315], [7.709, 3.259, 7.159], [5.732, 10.018, 4.787], [10.724, 3.228, 2.835], [7.912, 4.268, 4.527], [5.189, 8.798, 2.498], [4.888, 10.726, 10.685], [8.86, 6.71, 2.262]], "B": [[8.201, 7.505, 10.79], [3.611, 6.322, 8.05], [6.923, 0.901, 9.216], [9.943, 0.075, 3.216], [9.133, 3.043, 0.575], [6.984, 1.539, 4.888], [1.324, 5.6, 3.046], [10.664, 10.261, 5.389], [10.22, 6.053, 0.226], [1.861, 1.238, 3.741]], "Ge": [[3.202, 8.562, 0.567], [5.443, 7.981, 6.813], [2.293, 5.714, 10.475], [4.628, 3.856, 4.354], [3.401, 6.553, 2.969], [6.368, 6.672, 4.077], [10.862, 9.139, 1.448]], "O": [[7.464, 7.928, 9.724], [4.442, 2.531, 3.252], [6.983, 8.671, 7.319], [3.713, 3.001, 8.428], [0.133, 0.196, 6.441], [4.742, 1.042, 1.049], [6.432, 8.595, 3.809], [6.21, 3.922, 7.751], [9.044, 3.208, 10.089], [2.258, 5.544, 1.997], [9.851, 9.699, 0.145], [4.67, 9.178, 5.848], [10.194, 7.89, 2.643], [9.67, 10.762, 4.534], [0.746, 1.979, 3.597], [3.512, 6.888, 0.178], [1.03, 3.425, 8.957], [0.396, 4.757, 3.392], [7.906, 2.838, 1.238], [7.44, 2.682, 5.501], [7.76, 7.546, 1.202], [0.193, 10.377, 2.629], [4.326, 7.511, 8.075], [3.609, 5.271, 4.217], [7.917, 0.828, 10.146], [5.971, 6.637, 5.766], [1.447, 8.543, 0.744], [9.661, 5.491, 1.335], [6.208, 4.628, 4.092], [4.451, 3.128, 5.916], [5.216, 6.799, 2.689], [1.602, 6.781, 3.798], [4.968, 9.184, 0.773], [0.584, 5.788, 10.623], [3.39, 8.336, 2.506], [10.02, 6.713, 5.282], [8.016, 6.079, 3.67], [4.944, 10.551, 3.26], [7.524, 1.696, 8.165], [9.079, 0.759, 2.418], [8.895, 6.84, 7.687], [9.007, 3.236, 3.525], [2.855, 4.056, 10.667], [9.488, 7.046, 10.455], [8.435, 4.769, 6.154], [0.448, 9.126, 5.148], [9.302, 9.343, 8.435], [2.325, 1.425, 10.017], [3.335, 9.967, 10.058], [5.712, 0.356, 9.263], [10.21, 0.868, 9.168], [2.451, 0.449, 7.64], [2.292, 0.854, 5.01], [6.608, 0.431, 5.507], [10.819, 5.019, 7.137], [6.905, 1.66, 3.493], [2.633, 0.842, 2.667], [4.048, 5.323, 7.239], [9.488, 2.881, 7.748], [0.96, 9.888, 9.273], [2.473, 6.155, 8.773], [10.32, 2.897, 1.192], [1.059, 2.595, 6.576]], "Si": [[8.188, 8.169, 8.28], [2.497, 2.974, 9.505], [4.654, 3.832, 7.389], [10.241, 10.143, 9.475], [2.22, 0.021, 9.19], [0.173, 3.49, 7.598], [8.179, 2.077, 2.618], [9.578, 5.902, 6.569], [8.936, 1.87, 9.166], [1.518, 1.036, 6.427], [4.237, 1.065, 2.564]]}}, "run_times": ["melt and quench on the learned potential PET-MAD-S 1.6 (with VASP's single points, to correct its pressure), 6 runs (99 to 104 atoms): 5,279 to 10,149 s each on 4 vCPUs (AMD EPYC, Intel Xeon).", "r²SCAN+rVV10 relaxation in VASP, 5 runs (99 to 101 atoms): 546 to 23,187 s each on 16 vCPUs (AMD EPYC).", "r²SCAN response to a field in VASP, 3 runs (99 to 101 atoms): 767 to 1,863 s each on 16 vCPUs (AMD EPYC, Intel Xeon).", "r²SCAN response to a field in VASP (again, by damped steps, as the Born charges had missed their sum rule) (99 atoms): 2,318 s on 16 vCPUs (AMD EPYC).", "r²SCAN+rVV10 force constants in VASP, 3 runs (99 to 101 atoms): 809 to 1,141 s each on 16 vCPUs (AMD EPYC).", "r²SCAN+rVV10 elastic constants in VASP, 4 runs (99 to 101 atoms): 1,269 to 2,260 s each on 16 vCPUs (AMD EPYC, Intel Xeon).", "HSE06 levels in VASP, 3 runs (99 to 101 atoms): 112 to 203 s each on 16 vCPUs (AMD EPYC).", "r²SCAN optical spectrum in VASP, 3 runs (99 to 101 atoms): 534 to 827 s each on 16 vCPUs (AMD EPYC).", "r²SCAN+rVV10 relaxation in VASP, with no result as it passed its time limit: 39,604 s on 16 vCPUs (AMD EPYC)."]}